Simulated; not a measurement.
{"property": "capture of carriers at a defect's level", "host": "germanium", "formula": "Ge", "space_group": "Fd-3m", "defect": "O on a site of Ge", "symbol": "O_Ge", "level": "(0/-1)", "series": ["Capture at the levels of O_Ge in germanium", "Capture at the (0/-1) level of O_Ge in germanium, alone and with a neighbouring defect", "Capture at the (0/-1) level of defects on a site of Ge in germanium", "Capture at the (0/-1) level of O on a group-IV site, in several hosts"], "method": "Every value is calculated by DFT, and not measured, in our plane-wave PAW DFT code. Each is under its method's name: the screened hybrid HSE06; DD-r²SCAN, which is r²SCAN with a share of 1/ε∞ = 0.065 of unscreened exact exchange; the middle-range hybrid HISS; or plain r²SCAN, whose gap is too narrow. The cell has 216 sites, on the measured lattice (at 298 K, doi:10.1107/S0021889875010965), with a shifted 2×2×2 k-mesh and smooth cutoffs centred on 510 eV (HSE06 and HISS) and 540 eV (DD-r²SCAN and r²SCAN). The defect's runs and the band edges take large frozen cores for Ge. Each charge's start came from a search of many sites, shapes and spins in r²SCAN and HSE06. HSE06 relaxed those starts. To find two states that a downhill path joins, one charge's structure is then given the other charge and relaxed. Each method relaxed both states at those spins, and followed each along the line through the minima, with closed shells kept unpolarised. Lower electronic states were searched for at both minima's structures, and not at the other points. The points take a looser SCF tolerance than the default, which moved a test's energy by under 0.2 meV. Where the carrier leaves its orbital on the defect, the difference of the two curves is extended as a straight line. Levels have Kumagai and Oba's correction (Phys. Rev. B 89, 195205), and count from that method's own band edges. Cross-sections follow Alkauskas, Yan and Van de Walle (Phys. Rev. B 90, 075202), on each method's anharmonic curves. All take HSE06's electron–phonon coupling with the bands within 26 meV of the edge, uncorrected for the cell's charge, and a point charge's Sommerfeld factor at HSE06's harmonic mean mass. That analysis is by our own code. There is no spin–orbit coupling, dispersion term, vibrational entropy or narrowing of the gap by vibrations.", "lab_check": {"result": "This kind missed most of the marks that were set before it was compared with measurements. Only its levels passed. The figures are HSE06's, mostly for Si, Ge and GaN, and no gate oxide or silicon nitride was checked.", "levels": "Passed in HSE06 and DD-r²SCAN, and missed in the other two. 55 of 57 were found, and missed by 0.13 eV on average (10% of the gap), and by up to 0.67. DD-r²SCAN's missed by 0.13, HISS's by 0.18 and r²SCAN's by 0.28. Differences within a host missed by 0.14 eV, which is 90% of their mean size, though those over 0.2 eV had the right sign in 93% of pairs. The only three in oxides (Ga₂O₃ and ZnO) were all about 0.4 eV too shallow (34 to 71% of their depth). HSE06's gaps of GaN and AlN are 8% too narrow, and the other hybrids' 5 to 16% too wide. Oxides' gaps may be further off.", "relaxation_energies": "Missed. 20 were too large by 0.17 eV on average (53% of the measured mean), as an offset and not a factor, and the other hybrids' were larger still. In GaN about 0.07 eV of that comes from how the measured ones are defined. Changes within a host were good to 28%, and those over 0.1 eV had the right sign in 96% of pairs. Ten phonon energies were 37% too low, largely as they leave out the ions beyond the cell.", "light": "Missed. All 16 energies were too low, by 0.45 eV on average (17%; DD-r²SCAN's missed by 12% and HISS's by 11%) and by up to 1.3 in ZnO, though changes over 0.2 eV within a host all had the right sign. Ten widths in GaN were within 11% on average, but their order was unreliable.", "cross_sections": "Missed badly. 30 of 44 got a value. The 16 that release under three times their relaxation energy were off by a median factor of 10, and by up to 10⁵. The other 14 were off by a median factor of about 6,000, and by up to 10¹⁰ or more, nearly all too low, as were all 7 at attractive centres.", "barriers": "Missed. The cross-sections' own had a value for only 11, which missed by 0.02 eV on average, or as much as their size. Of the 16 classical barriers on the curves, 8 were under 0.1 eV, and the rest were 0.12 to 2.3 eV. So a high barrier or a small cross-section here doesn't show that the real capture is slow."}, "known_error": "A random sample, of 69 levels of 25 defects, was repeated in HSE06 in a cell about twice as large, at one k-point. In gaps over 2 eV the levels moved by 0.3% of the gap on average, the relaxation energies by 1.5% of their mean and the barriers by 5% of theirs. In narrower gaps those were 1.3%, 7% and 27%, the last mostly in a few cases. Cross-sections typically moved under twofold, but at worst by over 10⁵ (in Ge). By the later, fuller set of those repeats, about one in nine distances between the minima, and one in seven Huang–Rhys factors, moved by 10% or more. Searching 26 crossings in all coordinates changed their barriers by about 20% of their mean, and lowered 5 by over 0.1 eV. In a small cell, VASP's HSE06 repeated 172 sums of the two relaxation energies to 0.3% of their mean in the wider gaps, and to 0.5% in the narrower. In one more it ended in another electronic state, and was 55% higher. A barrier that rests on an extended curve is rough. Searching 47 defects again, with three times the random moves, found a state that was over 0.1 eV lower at 5 of their 154 stable charges (3%), all in oxides.", "definitions": "Q is the mass-weighted distance along the straight line from the higher charge's minimum (x = 0) to the lower's (x = 1). A charge's relaxation energy is its energy at the other's structure above its own minimum. Its phonon energy is from the cell's curvature along Q about that minimum, and its Huang–Rhys factor counts the phonons in its relaxation. A barrier on the curves is the least classical energy at which the two states meet, with the carrier at its band's edge. Tunnelling or a crossing off the line can make a real activation energy far lower, and a repulsive centre's field adds to it. Marcus's is (released − λ)²/4λ, for the mean relaxation energy λ, where the two are within twofold. A capture is inverted if it releases more than the final charge's relaxation energy. Light's energies are vertical ones, between the level and that band's edge. They're given where they lie in the gap and both charges keep the carrier on the defect, and don't show that it glows. A width is at half height, for a Gaussian. It takes one vibration along the line for all those in the cell, and so is narrower than they would give wherever soft and stiff ones both take part. A cross-section is for direct capture by many phonons alone, into one final structure, and is the coefficient over √(3kT/m), with the density-of-states mass. It leaves out capture through excited or hydrogen-like states, other vibrations, Auger capture and light, so a real one can be far larger. The carrier is taken to be in its band, though many oxides trap holes by themselves. A host's atom between the sites, with an empty site beside it, has sometimes just swung aside by about 1 Å, with its bonds whole. A small v is a vacancy.", "notes_with_values_in_HSE06_unless_they_name_another_method": ["Some of these results are doubtful; see the notes after them."], "band_gap_eV": {"HSE06": 0.79, "DD-r²SCAN": 0.7, "HISS": 1.06, "r²SCAN": 0.45}, "level_above_valence_band_eV": {"HSE06": 0.33, "DD-r²SCAN": 0.25, "HISS": 0.44, "r²SCAN": 0.15}, "distance_between_the_minima_u½Å": {"HSE06": 2.8, "DD-r²SCAN": 2.36, "HISS": 2.74, "r²SCAN": 2.12}, "longest_move_of_an_atom_Å": {"HSE06": 0.13, "DD-r²SCAN": 0.11, "HISS": 0.13, "r²SCAN": 0.09}, "states": [{"charge": 0, "net_spin_μB": 0, "structure_in_HSE06": "One O lies 0.97 Å from a 4-fold site of Ge, with 2 Ge at 1.84 Å.", "relaxation_energy_eV": {"HSE06": 0.11, "DD-r²SCAN": 0.08, "HISS": 0.12, "r²SCAN": 0.06}, "phonon_energy_meV": {"HSE06": 11, "DD-r²SCAN": 11, "HISS": 12, "r²SCAN": 11}, "Huang_Rhys_factor": {"HSE06": 9.9, "DD-r²SCAN": 7.2, "HISS": 10.0, "r²SCAN": 5.5}}, {"charge": -1, "net_spin_μB": 1, "structure_in_HSE06": "One O lies between the sites, with 2 Ge at 1.82 Å. A 4-fold site of Ge is empty, 1.07 Å from the O.", "relaxation_energy_eV": {"HSE06": 0.11, "DD-r²SCAN": 0.09, "HISS": 0.12, "r²SCAN": 0.07}, "phonon_energy_meV": {"HSE06": 11, "DD-r²SCAN": 12, "HISS": 12, "r²SCAN": 12}, "Huang_Rhys_factor": {"HSE06": 10.0, "DD-r²SCAN": 7.9, "HISS": 11.0, "r²SCAN": 6.3}}], "electron_capture": {"reaction": "O_Ge(0) + e⁻ → O_Ge(-1)", "centre": "neutral", "energy_released_eV": {"HSE06": 0.46, "DD-r²SCAN": 0.46, "HISS": 0.63, "r²SCAN": 0.3}, "barrier_rests_on_an_extended_curve_in": "HSE06, DD-r²SCAN and r²SCAN", "barrier_on_the_curves_eV": {"HSE06": 0.31, "DD-r²SCAN": 0.38, "HISS": 0.61, "r²SCAN": 0.16}, "Marcus's_barrier_eV": {"HSE06": 0.28, "DD-r²SCAN": 0.39, "HISS": 0.51, "r²SCAN": 0.2}, "emitted_light_eV": {"HSE06": 0.35, "DD-r²SCAN": 0.37, "HISS": 0.5, "r²SCAN": 0.22}, "its_width_at_0_K_eV": {"HSE06": 0.08, "DD-r²SCAN": 0.08, "HISS": 0.09, "r²SCAN": 0.07}, "absorbed_light_that_frees_the_carrier_eV": {"HSE06": 0.57, "DD-r²SCAN": 0.54, "HISS": 0.75, "r²SCAN": 0.36}, "doubts_on_the_cross_section": "In HSE06 the capture releases over three times its relaxation energy, where one vibration gives far too little, and other routes usually take over.", "direct_multiphonon_cross_section_at_300_K_cm²": {"HSE06": 5.9e-19, "DD-r²SCAN": 8.1e-20, "HISS": 1.5e-22, "r²SCAN": 5.6e-17}, "its_range_among_the_hybrids_in_decades": 3.6, "in_HSE06": {"coupling_eV_per_u½Å": 0.012, "coupling_taken_at": "O_Ge(0)", "Sommerfeld_factor_at_300_K": 1.0, "coefficient_at_300_K_cm³_per_s": 1.5e-11, "cross_section_cm²": {"150 K": 9.1e-22, "450 K": 1e-17}, "its_activation_energy_near_300_K_eV": 0.21}}, "hole_capture": {"reaction": "O_Ge(-1) + h⁺ → O_Ge(0)", "centre": "attractive", "energy_released_eV": {"HSE06": 0.33, "DD-r²SCAN": 0.25, "HISS": 0.44, "r²SCAN": 0.15}, "barrier_rests_on_an_extended_curve_in": "HSE06, DD-r²SCAN, HISS and r²SCAN", "barrier_on_the_curves_eV": {"HSE06": 0.12, "DD-r²SCAN": 0.09, "HISS": 0.27, "r²SCAN": 0.04}, "Marcus's_barrier_eV": {"HSE06": 0.11, "DD-r²SCAN": 0.07, "HISS": 0.2, "r²SCAN": 0.03}, "emitted_light_eV": {"HSE06": 0.22, "DD-r²SCAN": 0.16, "HISS": 0.31, "r²SCAN": 0.09}, "its_width_at_0_K_eV": {"HSE06": 0.08, "DD-r²SCAN": 0.07, "HISS": 0.09, "r²SCAN": 0.05}, "absorbed_light_that_frees_the_carrier_eV": {"HSE06": 0.44, "DD-r²SCAN": 0.34, "HISS": 0.56, "r²SCAN": 0.22}, "doubts_on_the_cross_section": "In HSE06 the capture releases over three times its relaxation energy, where one vibration gives far too little, and other routes usually take over. An attractive centre often captures much faster through its hydrogen-like states.", "direct_multiphonon_cross_section_at_300_K_cm²": {"HSE06": 2.7e-15, "DD-r²SCAN": 6.6e-15, "HISS": 3.1e-17, "r²SCAN": 3.2e-14}, "its_range_among_the_hybrids_in_decades": 2.3, "in_HSE06": {"coupling_eV_per_u½Å": 0.014, "coupling_taken_at": "O_Ge(0)", "Sommerfeld_factor_at_300_K": 3.2, "coefficient_at_300_K_cm³_per_s": 5.1e-08, "cross_section_cm²": {"150 K": 2.2e-16, "450 K": 6.6e-15}, "its_activation_energy_near_300_K_eV": 0.07}}, "agreement_between_methods": {"the_level_lies": {"in the gap's lower half": "HSE06, DD-r²SCAN, HISS and r²SCAN"}, "the_lower_barrier_on_the_curves_is": {"the hole's": "HSE06, DD-r²SCAN, HISS and r²SCAN"}, "the_electron's_capture_is": {"inverted": "HSE06, DD-r²SCAN, HISS and r²SCAN"}, "the_hole's_capture_is": {"inverted": "HSE06, DD-r²SCAN, HISS and r²SCAN"}, "range_of_λ_among_the_hybrids_as_percent_of_its_mean": 33}, "atoms_in_HSE06": {"orbital_that_takes_the_carrier": "By Löwdin's projections at x = 0.5 and one k-point, which can make like atoms differ, it has 20% on Ge3 (mostly p) and 20% on Ge4 (mostly p), and 19% on the half of the atoms that is furthest from the defect.", "bonds_and_near_distances_that_change_most_Å_from_0_to_-1": ["Ge3–Ge5 2.590 → 2.540", "Ge4–Ge6 2.590 → 2.541", "Ge8–Ge6 2.523 → 2.485", "Ge7–Ge5 2.523 → 2.485", "Ge7–Ge9 2.495 → 2.471", "Ge8–Ge10 2.494 → 2.471"], "columns": "atom | place at x = 0, in Å from the defect's middle | move to x = 1, in Å | moments at x = 0 and 1, in μB", "nearest_atoms": ["O1 | 0.00 0.00 0.00 | 0.00 -0.09 0.00 | 0.00 0.03", "Ge1 | -1.23 -0.61 1.23 | -0.01 -0.01 0.01 | 0.00 0.01", "Ge2 | 1.23 -0.61 -1.23 | 0.01 -0.01 -0.01 | 0.00 0.01", "Ge3 | 1.09 2.45 1.09 | 0.05 -0.11 0.05 | 0.00 0.19", "Ge4 | -1.09 2.45 -1.09 | -0.05 -0.11 -0.05 | 0.00 0.18", "Ge5 | 2.62 1.03 2.62 | 0.06 0.02 0.07 | 0.00 0.06", "Ge6 | -2.62 1.03 -2.63 | -0.06 0.02 -0.06 | 0.00 0.06", "Ge7 | 4.13 2.38 4.13 | 0.04 0.00 0.04 | 0.00 0.03", "Ge8 | -4.14 2.38 -4.14 | -0.04 0.00 -0.04 | 0.00 0.03", "Ge9 | 5.60 0.98 5.60 | 0.03 0.00 0.03 | 0.00 0.02", "Ge10 | -5.60 0.98 -5.60 | -0.03 0.00 -0.03 | 0.00 0.02"]}, "curves_in_HSE06": {"columns": "x | Q in u½Å | the cell's energy in eV above its own minimum, of O_Ge(0) | of O_Ge(-1). Brackets mark a point that the curve leaves out, as one charge's electrons are changing their state there or before it, and a dash one that wasn't obtained.", "points": ["-4.59 | -12.86 | 2.618 | –", "-3.42 | -9.58 | 1.410 | –", "-2.28 | -6.38 | 0.609 | (1.122)", "-1.13 | -3.18 | 0.147 | 0.504", "0.00 | 0.00 | 0.000 | 0.111", "0.25 | 0.70 | 0.007 | 0.063", "0.50 | 1.40 | 0.028 | 0.028", "0.75 | 2.10 | 0.062 | 0.007", "1.00 | 2.80 | 0.108 | 0.000", "2.12 | 5.95 | (0.443) | 0.139", "3.33 | 9.35 | (0.951) | 0.584", "4.71 | 13.20 | – | 1.322", "6.43 | 18.03 | – | 2.718"]}, "host_crystal": {"primitive_cell_Å": ["0.0000 2.8289 -2.8289", "-2.8285 -2.8288 0.0000", "0.0000 2.8289 2.8289"], "supercell_matrix": [[3, 6, 3], [3, 0, 3], [3, 0, -3]], "nearest_image_Å": 17, "means_over_directions_in_HSE06": {"optical_permittivity": 15.36, "static_permittivity": 15.4}, "masses_of_one_band_and_valley_in_HSE06": {"electron": {"density_of_states": 0.21, "harmonic_mean": 0.12}, "hole": {"density_of_states": 0.39, "harmonic_mean": 0.077}}}, "notes_on_the_results": {"notes_with_values_in_HSE06_unless_they_name_another_method": ["In O_Ge(-1), O has left its site.", "In r²SCAN part of the carrier's orbital lies far from the defect's middle, so its values may depend on the cell's size."]}, "run_times": ["HSE06 relaxation and search for lower electronic states in our DFT code, 3 runs (216 atoms): 50 to 81 s each on one H100.", "HSE06 in our DFT code: both charges' relaxations, the points of both curves, and the searches for lower electronic states (216 atoms): 642 s on one H100.", "HSE06 relaxation of the perfect supercell, and band edges in the primitive cell, in our DFT code (216 atoms): 19 s on one H200.", "HSE06 electron–phonon couplings with the band edges in our DFT code (216 atoms): 178 s on one H100.", "DD-r²SCAN in our DFT code: both charges' relaxations, the points of both curves, and the searches for lower electronic states (216 atoms): 906 s on one H100.", "DD-r²SCAN relaxation of the perfect supercell, and band edges in the primitive cell, in our DFT code (216 atoms): 22 s on one H200.", "HISS in our DFT code: both charges' relaxations, the points of both curves, and the searches for lower electronic states (216 atoms): 657 s on one H100.", "HISS relaxation of the perfect supercell, and band edges in the primitive cell, in our DFT code (216 atoms): 33 s on one H200.", "r²SCAN in our DFT code: both charges' relaxations, the points of both curves, and the searches for lower electronic states (216 atoms): 6,245 s on 32 vCPUs (Intel Xeon).", "r²SCAN relaxation of the perfect supercell, and band edges in the primitive cell, in our DFT code (216 atoms): 107 s on 32 vCPUs (AMD EPYC)."]}